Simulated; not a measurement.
{"formula": "Ba2LaCu2TaO8", "space_group": "P4/mmm", "property": "magnetic ground state among collinear orders", "method": {"name": "r²SCAN", "program": "dft", "known_error": "On insulators without a U in our tests, it told rightly whether a magnet has a net moment or is an antiferromagnet in 124 of 135, missed measured ordered moments by 0.4 μB on average, and gave an order to 9 of 22 that really have none."}, "notes": ["The moments are spins alone, and a site's is that within a sphere whose radius is about 0.4 of its atom's shortest bond.", "The values with spin–orbit coupling rest on a further run, with no atom moved and the spins started along c. All the others leave it out."], "caution": "Some of these results are doubtful; see the notes after them.", "values": {"magnetic_order": "antiferromagnetic", "kind_of_order_is_decided_in_this_method": true, "net_moment_μB_per_formula_unit": 0.0, "site_moments_μB": {"Cu": [0.51, -0.51]}, "with_spin_orbit": {"sizes_of_spin_moments_μB": {"Cu": 0.51}}, "without_it_on_the_same_k_points": {"sizes_of_spin_moments_μB": {"Cu": 0.51}}, "list_of_orders": [{"order": "the ground state's order (spins opposed in all of the Cu–Cu pairs at 3.50 Å, all at 3.97 Å and none at 8.60 Å)", "energy_meV_per_magnetic_atom": -70}, {"order": "spins opposed in all of the Cu–Cu pairs at 3.50 Å, all at 3.97 Å and all at 8.60 Å", "energy_meV_per_magnetic_atom": -70}, {"order": "spins opposed in none of the Cu–Cu pairs at 3.50 Å, all at 3.97 Å and all at 8.60 Å", "energy_meV_per_magnetic_atom": -64}, {"order": "parallel spins (0.2 μB on Cu)", "energy_meV_per_magnetic_atom": 0}]}, "structure": {"cell": {"a": 3.967, "c": 12.09}, "sites": [["Ba", "2g", 0, 0, 0.3055], ["La", "1a", 0, 0, 0], ["Cu", "2h", 0.5, 0.5, 0.1445], ["Ta", "1d", 0.5, 0.5, 0.5], ["O", "2e", 0, 0.5, 0.5], ["O", "2h", 0.5, 0.5, 0.3376], ["O", "4i", 0, 0.5, 0.1302]], "relaxed_in": "r²SCAN", "starting_structure": "a calculated one from the Materials Project"}, "ground_state": {"method": "r²SCAN", "program": "dft", "energy_above_hull_meV_per_atom": 0}, "notes_on_the_results": {"notes": ["By their coarse meshes of k-points, the list's energies can be several meV off.", "Spins are opposed in all of the Cu–Cu pairs at 3.50 Å and in all at 3.97 Å. The pairs that O bridges at over 140° are Cu–O–Cu at 3.97 Å (170°), all opposed.", "This is the lowest state found from ten collinear starts. The list's distances and energies, per Cu, are from rougher runs with fewer k-points, on the structure relaxed from parallel spins. With the full k-points, and relaxed only where that promised a gain, this state lies 73 meV per Cu below the state without moments. In the list, the state at 0 is a metal.", "Without a U, the gap in r²SCAN of a compound with moments on an open d shell can be several times too narrow."]}}